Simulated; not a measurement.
{"formula": "CuCdRhF6", "space_group": "P4_2nm", "property": "band gap", "method": {"name": "HSE06, without phonons or spin–orbit coupling, but for the values that name the coupling", "program": "dft", "known_error": "In our tests on 13 compounds of Ru, Rh or Os without moments, to which it gave under 2.3 eV, HSE06's gap was always wider than the measured one, by 0.35 eV on average."}, "structure": {"cell": {"a": 4.885, "c": 9.962}, "sites": [["Cu", "2a", 0, 0, 0], ["Cd", "2a", 0, 0, 0.3293], ["Rh", "2a", 0, 0, 0.6622], ["F", "4c", 0.1819, 0.1819, 0.8219], ["F", "4c", 0.1963, 0.1963, 0.5112], ["F", "4c", 0.2077, 0.2077, 0.1565]], "relaxed_in": "r²SCAN", "starting_structure": "a calculated one from the Alexandria database"}, "values": {"band_gap_eV": 1.53, "gap_type": "indirect", "valence_top_at": "X", "conduction_bottom_at": "A", "least_direct_gap_eV": 1.58, "least_direct_gap_at": "A", "band_gap_with_spin_orbit_eV": 1.52}, "ground_state": {"method": "r²SCAN", "program": "dft", "energy_above_hull_meV_per_atom": 106, "band_gap_eV": 0.63, "magnetic_order": "none"}, "notes_on_the_results": {"notes": ["The gap with spin–orbit coupling is HSE06's, less the 0.01 eV that the coupling takes from the gap in r²SCAN on this structure."]}, "run_times": {"this_property": ["HSE06 single point with band energies (18 atoms, 64 k-points, bands at 2 k-points): 29 s on 16 vCPUs (AMD EPYC).", "r²SCAN+SOC single point with band energies (18 atoms, 64 k-points, with a search for the band edges over many further k-points): 43 s on 16 vCPUs (AMD EPYC).", "Together these used 19 vCPU-minutes.", "Of these, the runs added for a study of the band edges with spin–orbit coupling (methods run: r²SCAN+SOC) used 11 vCPU-minutes.", "A calculation may also rest on runs that weren't added for it."]}}